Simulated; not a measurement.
{"formula": "Ni2Pt6Sn", "space_group": "C2/m", "property": "orbital make-up of the electronic states", "method": {"name": "r²SCAN, with Löwdin's projections of the states", "program": "our DFT code", "known_error": "In our tests on 61 crystals, our DFT code and VASP agreed within 0.05 eV on a centre and 1 point on a share nine times in ten, but another choice of orbitals often changes a share by 10 to 60% of itself, and typically moves a centre by 0.1 eV, or by 0.3 for an early metal's d and 0.7 for a metal's p."}, "notes": ["Our DFT code projects the states on free atoms' orbitals, made orthogonal by Löwdin's method, and our own script averages over energy, so counts and shares are approximate.", "A shell's centre is the mean energy of the middle 80% of its filled states, over all its element's atoms, and its marks are the means around their 10% and 90% points. Its count includes its share of the bonds, so a formally empty shell has one too.", "Energies are from the Fermi level, and states are counted down to −12 eV, or −17 for Sn 5s and Sn 5p. A shell may have gaps between its marks, so its centre is a mean and needn't be a level. Weight in a distant band can pull a mark far out, and the centre too.", "Densities of states are of both spins, and are converged to about 5%, except beside narrow peaks and in dips. Those at the Fermi level are averaged over about 0.1 eV, so beside a steep edge they take in its tail.", "The rest of the states lies in shells that aren't named, such as most elements' outer s, or in no orbital, as between the atoms. Most metals' empty p shells aren't projected on, so their neighbours' counts and shares take in part of that weight.", "These states are calculated without spin–orbit coupling, which would split Pt 5d and Sn 5p.", "The remaining notes are on the crystal's structure and ground state.", "r²SCAN can give a metal moments that are too large, or that the real one lacks, and can choose the wrong order."], "caution": "The crystal's structure or ground state is in some doubt; see the notes after the results.", "values": {"filled_shells": {"Ni 3d": {"electrons_per_atom": 8.7, "centre_eV": -2.05, "lower_mark_eV": -4.2, "upper_mark_eV": -0.7}, "Pt 5d": {"electrons_per_atom": 9.0, "centre_eV": -3.59, "lower_mark_eV": -6.1, "upper_mark_eV": -1.0}, "Sn 5s": {"electrons_per_atom": 1.3, "centre_eV": -9.01, "lower_mark_eV": -10.9, "upper_mark_eV": -2.8}, "Sn 5p": {"electrons_per_atom": 2.7, "centre_eV": -5.14, "lower_mark_eV": -7.6, "upper_mark_eV": -1.7}}, "states_at_the_fermi_level_per_eV_per_atom": 0.8, "mean_states_per_eV_per_atom_in_ranges_from_the_fermi_level": {"−1.5 to 0 eV": 1.18, "−0.3 to 0 eV": 0.68, "0 to 0.3 eV": 0.87, "0 to 1.5 eV": 0.53}, "shares_at_the_fermi_level_percent": {"Pt 5d": 55, "Ni 3d": 35, "Sn 5p": 2, "Sn 5s": 1, "the rest": 7}, "states_at_the_fermi_level_per_eV_per_atom_of_its_element": {"Ni 3d": 1.26, "Pt 5d": 0.66, "Sn 5s": 0.067, "Sn 5p": 0.16}}, "structure": {"cell": {"a": 8.633, "b": 3.941, "c": 8.22, "beta": 106.69}, "sites": [["Ni", "4i", 0.3221, 0, 0.761], ["Pt", "4i", 0.0047, 0, 0.3266], ["Pt", "4i", 0.3356, 0, 0.4488], ["Pt", "4i", 0.336, 0, 0.109], ["Sn", "2a", 0, 0, 0]], "relaxed_in": "r²SCAN", "starting_structure": "a calculated one from the Alexandria database"}, "ground_state": {"method": "r²SCAN", "program": "our DFT code", "energy_above_hull_meV_per_atom": 52, "magnetic_order": "antiferromagnetic", "kind_of_order_is_decided_in_this_method": false}, "notes_on_the_results": {"notes": ["Within 1.5 eV of the Fermi level the density of states, per eV and atom and averaged over about 0.1 eV, is highest (1.58) at −1.30 eV. Within 1.5 eV of the Fermi level it is lowest (0.30) at the upper end of that range.", "The remaining notes are on the crystal's structure and ground state.", "The magnetic order is undecided, since the lowest states are too close to rank with confidence."]}, "run_times": {"this_property": ["Our DFT code, r²SCAN single point with density of states (18 atoms, 10×10×10 k-mesh, 18×18×18 k-mesh for the density of states, spin-polarised): 9.1 min on 16 vCPUs (AMD EPYC)."]}}